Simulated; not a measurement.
{"material": "amorphous B₀.₇Ge₀.₃O₁.₆₅ on GaN", "family": "amorphous insulators on GaN and silicon carbide", "design": {"channel": "GaN", "host": "B", "guest": "Ge", "share": 0.3, "nitrogen": 0}, "what": "one cell of amorphous B₀.₇Ge₀.₃O₁.₆₅", "formula": "B32Ge14O76", "method": "Quenched from the melt with the learned potential PET-MAD, which also gave the vibrations, and relaxed with its cell in r²SCAN (our DFT code). The gap with vibrations is from one snapshot, so its difference from the gap at rest is noisy. A gap is at Γ. It passes over one filled level for every 20 anions, and up to as many empty ones that are spread over fewer than ten atoms. The optical permittivity is from r²SCAN in VASP.", "check_against_measurements": {"summary": "Barriers for holes were compared with 18 photoemission values from three groups, mostly of simple oxides on GaN. A change of insulator within one group's values was 0.63 eV off, against 1.03 eV for predicting no change, but among the metal oxides alone it was hardly better than predicting no change. Barriers for electrons failed the same check (1.6 eV off, no better than no change), and oxynitrides, the interface's own dipole and the other properties are unchecked.", "properties": {"barrier for holes": {"bar": "missed, with an error in a change of 0.63 eV, where 0.5 was allowed and predicting no change gives 1.03", "least_change_taken_as_resolved": "0.65 eV"}}, "failed": {"barrier for electrons": "an error in a change of 1.63 eV, against a bar of 0.50 and 1.60 for predicting no change"}}, "known_limit": "Against 12 measured cases on GaN and SiC, ten of this method's conduction edges were within about 0.8 eV, as often high as low. MgO's was about 3 eV too low, and that of an oxide of Al and Ti 1.5 eV too high. So a change in the barrier for electrons between insulators was no better than predicting none.", "caveats": ["By our own rule, a cell is partly crystallised if its cations' strongest Bragg peak is over half a perfect crystal's. Glassy ones have 0.15 to 0.4 of it, and some lie between.", "The hybrid's gaps of these glasses can miss those of real films by about 2 eV either way. Silica's is 9.9 eV against a measured 8.9 (Afanas'ev and Stesmans, 2000), and MgO's barriers on GaN are 2.3 eV for holes and 0.1 for electrons, against a measured 1.2 and 2.8 (Supardan and colleagues, 2019)."], "quench_ps": 14.7, "partly_crystallised": false, "density_g_cm3": 2.316, "optical_permittivity_zz": 2.137, "gap_ev": {"r2scan": 5.397, "hse06": 6.637, "dielectric_dependent_pbe0": 9.787, "dielectric_dependent_pbe0_with_vibrations": 9.429}, "cations": {"B": {"anions_around": 3.0, "median_bond_angstrom": 1.367}, "Ge": {"anions_around": 4.0, "median_bond_angstrom": 1.743}}, "largest_force_left_ev_angstrom": 0.053, "structure_from_learned_potential": {"lattice_angstrom": [[12.073, 0.0, 0.0], [0.0, 12.073, 0.0], [0.0, 0.0, 12.073]], "sites_fractional": [["O", 0.9133, 0.5143, 0.0787], ["O", 0.5678, 0.0741, 0.3772], ["O", 0.7697, 0.6349, 0.019], ["O", 0.9882, 0.3932, 0.7373], ["O", 0.9163, 0.6993, 0.1379], ["O", 0.5345, 0.6755, 0.2953], ["O", 0.6389, 0.0429, 0.7547], ["Ge", 0.2967, 0.8037, 0.3049], ["O", 0.4635, 0.8885, 0.0446], ["O", 0.6586, 0.5857, 0.1675], ["O", 0.4439, 0.1511, 0.2466], ["O", 0.6553, 0.2695, 0.8214], ["O", 0.1376, 0.6035, 0.4335], ["O", 0.4928, 0.7736, 0.5996], ["B", 0.5599, 0.9035, 0.1011], ["O", 0.4656, 0.6117, 0.7074], ["B", 0.2145, 0.5906, 0.221], ["B", 0.4379, 0.7181, 0.6823], ["O", 0.8748, 0.6951, 0.6092], ["Ge", 0.9019, 0.8412, 0.1552], ["O", 0.8072, 0.1, 0.176], ["Ge", 0.4146, 0.2553, 0.9377], ["Ge", 0.1597, 0.7228, 0.5114], ["B", 0.9433, 0.9011, 0.7169], ["B", 0.4664, 0.6225, 0.0136], ["O", 0.2826, 0.2077, 0.9765], ["B", 0.5375, 0.9955, 0.7732], ["O", 0.3722, 0.0676, 0.4064], ["O", 0.2772, 0.2391, 0.4191], ["B", 0.1966, 0.2135, 0.9024], ["B", 0.9491, 0.4994, 0.7377], ["B", 0.3145, 0.2547, 0.7405], ["O", 0.8686, 0.8905, 0.6309], ["O", 0.6614, 0.2372, 0.1958], ["Ge", 0.7589, 0.0255, 0.0627], ["Ge", 0.0392, 0.4662, 0.1335], ["B", 0.6527, 0.3403, 0.7325], ["O", 0.2724, 0.4646, 0.485], ["O", 0.241, 0.5103, 0.2978], ["O", 0.0147, 0.163, 0.6591], ["Ge", 0.9867, 0.3012, 0.6248], ["O", 0.8718, 0.3195, 0.5397], ["B", 0.7651, 0.1983, 0.2144], ["O", 0.6187, 0.5017, 0.3336], ["Ge", 0.3068, 0.7577, 0.874], ["O", 0.024, 0.3945, 0.2596], ["B", 0.8538, 0.7991, 0.5661], ["O", 0.4262, 0.3965, 0.9692], ["O", 0.84, 0.1619, 0.7379], ["O", 0.0921, 0.2002, 0.9428], ["B", 0.8653, 0.6167, 0.0795], ["B", 0.5142, 0.8848, 0.5964], ["O", 0.7259, 0.4204, 0.4693], ["B", 0.4273, 0.928, 0.9444], ["B", 0.2762, 0.1261, 0.4192], ["O", 0.4149, 0.2402, 0.7937], ["O", 0.8249, 0.8066, 0.4574], ["O", 0.4955, 0.9906, 0.8786], ["O", 0.32, 0.2922, 0.635], ["B", 0.0427, 0.885, 0.4218], ["O", 0.323, 0.896, 0.9143], ["O", 0.511, 0.1853, 0.0187], ["B", 0.1063, 0.8783, 0.2332], ["B", 0.7646, 0.352, 0.5504], ["O", 0.1702, 0.7146, 0.8775], ["O", 0.4434, 0.5437, 0.0935], ["O", 0.832, 0.9027, 0.0448], ["O", 0.2676, 0.6898, 0.2206], ["B", 0.6193, 0.9899, 0.4328], ["B", 0.9367, 0.1071, 0.7195], ["O", 0.065, 0.8252, 0.3276], ["O", 0.8283, 0.872, 0.274], ["O", 0.3558, 0.7686, 0.7387], ["O", 0.6971, 0.3112, 0.6326], ["O", 0.6936, 0.6363, 0.648], ["Ge", 0.5245, 0.23, 0.1571], ["O", 0.0167, 0.2018, 0.1247], ["O", 0.1819, 0.0646, 0.4349], ["B", 0.7942, 0.8847, 0.3805], ["O", 0.5521, 0.5042, 0.5186], ["Ge", 0.5805, 0.5445, 0.6546], ["O", 0.5678, 0.9221, 0.5056], ["O", 0.433, 0.844, 0.2843], ["Ge", 0.237, 0.3307, 0.5235], ["O", 0.0074, 0.58, 0.7911], ["O", 0.9604, 0.0042, 0.7584], ["O", 0.602, 0.4393, 0.7508], ["Ge", 0.9784, 0.2566, 0.2552], ["O", 0.4847, 0.9495, 0.6851], ["B", 0.601, 0.588, 0.2644], ["O", 0.2145, 0.234, 0.7914], ["O", 0.0844, 0.3686, 0.0363], ["B", 0.0745, 0.0819, 0.4024], ["O", 0.0407, 0.1795, 0.3592], ["B", 0.8045, 0.6173, 0.6502], ["O", 0.2768, 0.7842, 0.4482], ["O", 0.0048, 0.9921, 0.4142], ["O", 0.1661, 0.6804, 0.6482], ["O", 0.8354, 0.2648, 0.2726], ["O", 0.9983, 0.8163, 0.766], ["O", 0.6202, 0.9957, 0.0834], ["O", 0.8469, 0.5198, 0.6904], ["O", 0.5754, 0.6522, 0.9968], ["B", 0.5194, 0.778, 0.2514], ["B", 0.6654, 0.6255, 0.062], ["B", 0.4624, 0.0979, 0.3447], ["B", 0.4458, 0.4324, 0.0754], ["O", 0.7266, 0.972, 0.4037], ["B", 0.2173, 0.525, 0.407], ["O", 0.2158, 0.9049, 0.2349], ["O", 0.3818, 0.668, 0.9568], ["Ge", 0.0815, 0.7002, 0.7644], ["O", 0.773, 0.1117, 0.9496], ["O", 0.0363, 0.8988, 0.1486], ["O", 0.4691, 0.3641, 0.1626], ["Ge", 0.7226, 0.1413, 0.8189], ["B", 0.6306, 0.4755, 0.4421], ["O", 0.592, 0.8236, 0.1767], ["O", 0.1367, 0.5721, 0.1412], ["B", 0.0634, 0.257, 0.0375], ["O", 0.0953, 0.3398, 0.5393], ["O", 0.0601, 0.8307, 0.5192]]}, "structure_after_r2scan": {"lattice_angstrom": [[12.32, 0.394, -0.197], [0.394, 12.04, 0.28], [-0.197, 0.28, 12.488]], "sites_fractional": [["O", 0.916, 0.5492, 0.0784], ["O", 0.5654, 0.0545, 0.3469], ["O", 0.7693, 0.6825, 0.0503], ["O", 0.0226, 0.3764, 0.7287], ["O", 0.9222, 0.7224, 0.1594], ["O", 0.5459, 0.6485, 0.2898], ["O", 0.6386, 0.0613, 0.7667], ["Ge", 0.2923, 0.7637, 0.2992], ["O", 0.4604, 0.8745, 0.0337], ["O", 0.6592, 0.5714, 0.1546], ["O", 0.4419, 0.1958, 0.2639], ["O", 0.6467, 0.2895, 0.8189], ["O", 0.1162, 0.6075, 0.4297], ["O", 0.5035, 0.8153, 0.572], ["B", 0.5445, 0.8912, 0.1045], ["O", 0.4962, 0.6368, 0.6598], ["B", 0.2069, 0.555, 0.2434], ["B", 0.4539, 0.7429, 0.6407], ["O", 0.9093, 0.6862, 0.5947], ["Ge", 0.8904, 0.8648, 0.1704], ["O", 0.7702, 0.1073, 0.1895], ["Ge", 0.3918, 0.2792, 0.9549], ["Ge", 0.1578, 0.7187, 0.5026], ["B", 0.9344, 0.8829, 0.7204], ["B", 0.4873, 0.6369, 0.9795], ["O", 0.2621, 0.2418, 0.9899], ["B", 0.5519, 0.9998, 0.7867], ["O", 0.3756, 0.0628, 0.3809], ["O", 0.2884, 0.2264, 0.4421], ["B", 0.183, 0.229, 0.9124], ["B", 0.9829, 0.4853, 0.7255], ["B", 0.3036, 0.2538, 0.7595], ["O", 0.8773, 0.879, 0.624], ["O", 0.648, 0.2718, 0.1996], ["Ge", 0.7193, 0.0359, 0.0829], ["Ge", 0.0311, 0.4733, 0.1328], ["B", 0.6632, 0.3527, 0.7281], ["O", 0.1948, 0.4387, 0.5146], ["O", 0.2032, 0.4743, 0.3253], ["O", 0.9998, 0.1275, 0.7131], ["Ge", 0.9977, 0.2608, 0.6522], ["O", 0.8864, 0.2895, 0.5642], ["B", 0.7458, 0.2137, 0.2175], ["O", 0.6613, 0.4851, 0.3245], ["Ge", 0.3311, 0.7582, 0.825], ["O", 0.9981, 0.3995, 0.2494], ["B", 0.8803, 0.794, 0.5559], ["O", 0.4031, 0.4216, 0.9699], ["O", 0.8405, 0.1601, 0.8046], ["O", 0.0809, 0.213, 0.9468], ["B", 0.8686, 0.6511, 0.0975], ["B", 0.5248, 0.9197, 0.6021], ["O", 0.7499, 0.399, 0.4747], ["B", 0.4398, 0.9182, 0.931], ["B", 0.2822, 0.1203, 0.4093], ["O", 0.3996, 0.2517, 0.8196], ["O", 0.8591, 0.8108, 0.4482], ["O", 0.5122, 0.989, 0.8879], ["O", 0.3113, 0.2803, 0.6534], ["B", 0.0469, 0.8965, 0.4224], ["O", 0.349, 0.889, 0.8765], ["O", 0.4883, 0.2083, 0.0417], ["B", 0.0974, 0.8705, 0.236], ["B", 0.7825, 0.3342, 0.5635], ["O", 0.2017, 0.7124, 0.8443], ["O", 0.4468, 0.5772, 0.0643], ["O", 0.8151, 0.9272, 0.0608], ["O", 0.2818, 0.633, 0.2487], ["B", 0.6043, 0.9874, 0.4329], ["B", 0.9153, 0.0851, 0.7661], ["O", 0.0636, 0.8325, 0.3355], ["O", 0.8049, 0.8911, 0.277], ["O", 0.3608, 0.7769, 0.6898], ["O", 0.7145, 0.306, 0.6439], ["O", 0.7299, 0.6405, 0.6215], ["Ge", 0.5119, 0.2655, 0.1667], ["O", 0.9909, 0.2141, 0.1134], ["O", 0.1898, 0.0631, 0.4082], ["B", 0.7862, 0.8751, 0.3831], ["O", 0.5901, 0.5194, 0.4959], ["Ge", 0.6137, 0.5633, 0.6251], ["O", 0.5566, 0.9973, 0.5299], ["O", 0.4199, 0.8076, 0.2732], ["Ge", 0.2219, 0.2965, 0.5422], ["O", 0.0421, 0.5616, 0.7759], ["O", 0.9101, 0.973, 0.7802], ["O", 0.627, 0.4617, 0.7284], ["Ge", 0.9627, 0.2619, 0.242], ["O", 0.509, 0.9413, 0.7073], ["B", 0.6201, 0.5692, 0.2553], ["O", 0.2056, 0.2316, 0.8046], ["O", 0.0648, 0.3794, 0.0349], ["B", 0.0813, 0.0892, 0.3861], ["O", 0.0476, 0.1882, 0.3366], ["B", 0.839, 0.6119, 0.6327], ["O", 0.2744, 0.7617, 0.4386], ["O", 0.0124, 0.0068, 0.41], ["O", 0.1753, 0.6681, 0.634], ["O", 0.8255, 0.2673, 0.2687], ["O", 0.0078, 0.8017, 0.7617], ["O", 0.5918, 0.9894, 0.1061], ["O", 0.8804, 0.5124, 0.6789], ["O", 0.5937, 0.6637, 0.9857], ["B", 0.5134, 0.7507, 0.2453], ["B", 0.6711, 0.6396, 0.0659], ["B", 0.4625, 0.105, 0.3321], ["B", 0.4342, 0.4659, 0.0645], ["O", 0.6936, 0.916, 0.4278], ["B", 0.1723, 0.5047, 0.4241], ["O", 0.2049, 0.8569, 0.2172], ["O", 0.4284, 0.6661, 0.8884], ["Ge", 0.1001, 0.688, 0.7482], ["O", 0.7076, 0.1357, 0.9795], ["O", 0.0204, 0.9176, 0.1647], ["O", 0.456, 0.4033, 0.1584], ["Ge", 0.7064, 0.1552, 0.8421], ["B", 0.6651, 0.4678, 0.4329], ["O", 0.5786, 0.8047, 0.176], ["O", 0.1408, 0.5549, 0.1535], ["B", 0.0448, 0.2688, 0.0344], ["O", 0.1011, 0.2361, 0.563], ["O", 0.0718, 0.8406, 0.5185]]}, "run_times": ["r²SCAN and HSE06 on the channel's crystal in our DFT code (4 atoms): 11 s on 16 vCPUs (Intel Xeon).", "melt, quench and vibrations of the glass with PET-MAD, 6 runs (122 atoms): 2,634 to 3,146 s each on 4 vCPUs (AMD EPYC).", "r²SCAN relaxation of the glass in our DFT code, 6 runs (122 atoms): 515 to 934 s each on 16 vCPUs (AMD EPYC, Intel Xeon).", "levels of the glass in our DFT code, once with HSE06 and twice with dielectric-dependent PBE0, 6 runs (122 atoms): 294 to 739 s each on 16 vCPUs (AMD EPYC, Intel Xeon).", "melt and quench of the insulator on the channel with PET-MAD, 10 runs (307 atoms): 1,270 to 3,228 s each on 16 vCPUs (AMD EPYC).", "r²SCAN relaxation of the stack in our DFT code, 10 runs (397 atoms): 506 to 1,417 s each on 16 vCPUs (Intel Xeon)."]}